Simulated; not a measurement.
{"formula": "Ba2CuTeO6", "space_group": "C2/m", "property": "formation and cohesive energy", "units": {"formation energy": "eV per atom", "cohesive energy": "eV per atom"}, "notes": ["These energies are for 0 K, without zero-point motion, and without spin–orbit coupling unless their method names it.", "The starting structure is a calculated one from the Open Quantum Materials Database, with 20 atoms in the primitive cell.", "The ground states with a U are in r²SCAN+U (U = 3 eV on Cu).", "Each ground state has the lowest of a few collinear magnetic orders, which needn't be the real crystal's.", "A method without structure_from relaxed the crystal itself. Its time sums all of its runs on this crystal, with any search of magnetic orders. A method with structure_from starts from that ground state, whose runs its time leaves out, and so does one with relaxed_again_from, which then relaxes the crystal by its own method. Runs on elements and free atoms, which many crystals share, are mostly left out too. Machines differ, so like runs' times can differ severalfold. K-points are counted before symmetry."], "caution": "Some of these results are doubtful; see the notes after them.", "calculated": {"the local density approximation": [{"method": "LDA", "program": "our DFT code", "notes": ["Its PAW files were made for PBE, and in tests two programs' LDA formation energies typically differed by 0.01 eV per atom, and by 0.02 in oxides."], "values": {"formation energy": -2.094}, "magnetic_order": "antiferromagnetic", "vCPU_hours": 6.0, "longest_run": "Our DFT code, LDA single point with band energies (40 atoms, 240 k-points, bands at 171 k-points, spin-polarised): 4.5 min on 16 vCPUs (Intel Xeon)"}], "GGAs": [{"method": "BLYP", "program": "our DFT code", "caution": "Some of these results are doubtful; see the notes after them.", "values": {"formation energy": -1.777}, "magnetic_order": "antiferromagnetic", "vCPU_hours": 2.9, "longest_run": "Our DFT code, BLYP single point with band energies (40 atoms, 72 k-points, bands at 134 k-points, spin-polarised): 1.7 min on 16 vCPUs (AMD EPYC)"}, {"method": "PBE", "program": "VASP 6.6.1", "caution": "Some of these results are doubtful; see the notes after them.", "values": {"formation energy": -1.766}, "magnetic_order": "antiferromagnetic"}, {"method": "PBE", "program": "our DFT code", "caution": "Some of these results are doubtful; see the notes after them.", "values": {"formation energy": -1.754}, "magnetic_order": "antiferromagnetic", "vCPU_hours": 2.6, "longest_run": "Our DFT code, PBE single point (40 atoms, 96 k-points, spin-polarised): 82 s on 16 vCPUs (Intel Xeon)"}, {"method": "PBEsol", "program": "our DFT code", "values": {"formation energy": -1.856}, "magnetic_order": "antiferromagnetic", "vCPU_hours": 6.7, "longest_run": "Our DFT code, PBEsol single point with band energies (40 atoms, 96 k-points, bands at 155 k-points, spin-polarised): 3.5 min on 16 vCPUs (AMD EPYC)"}, {"method": "PBEsol", "program": "VASP 6.6.1", "values": {"formation energy": -1.867}, "magnetic_order": "antiferromagnetic"}, {"method": "revPBE", "program": "our DFT code", "caution": "Some of these results are doubtful; see the notes after them.", "values": {"formation energy": -1.609}, "magnetic_order": "antiferromagnetic", "vCPU_hours": 3.3, "longest_run": "Our DFT code, revPBE single point with band energies (40 atoms, 72 k-points, bands at 134 k-points, spin-polarised): 3.0 min on 16 vCPUs (Intel Xeon)"}, {"method": "RPBE", "program": "our DFT code", "caution": "Some of these results are doubtful; see the notes after them.", "values": {"formation energy": -1.597}, "magnetic_order": "antiferromagnetic", "vCPU_hours": 2.3, "longest_run": "Our DFT code, RPBE single point with band energies (40 atoms, 72 k-points, bands at 134 k-points, spin-polarised): 96 s on 16 vCPUs (AMD EPYC)"}], "GGAs with dispersion forces": [{"method": "BEEF-vdW", "program": "VASP 6.6.1", "caution": "Some of these results are doubtful; see the notes after them.", "values": {"formation energy": -1.813}, "magnetic_order": "antiferromagnetic"}, {"method": "optB86b-vdW", "program": "VASP 6.6.1", "values": {"formation energy": -1.958}, "magnetic_order": "antiferromagnetic"}, {"method": "optB88-vdW", "program": "VASP 6.6.1", "values": {"formation energy": -2.006}, "magnetic_order": "antiferromagnetic"}, {"method": "PBE+D3", "program": "our DFT code", "values": {"formation energy": -1.839}, "magnetic_order": "antiferromagnetic", "vCPU_hours": 2.2, "longest_run": "Our DFT code, PBE+D3 relaxation (40 atoms, 40 k-points, spin-polarised, 6 steps): 1.9 min on 16 vCPUs (Intel Xeon)"}, {"method": "rev-vdW-DF2", "program": "VASP 6.6.1", "values": {"formation energy": -1.937}, "magnetic_order": "antiferromagnetic"}, {"method": "revPBE+D3", "program": "our DFT code", "values": {"formation energy": -1.759}, "magnetic_order": "antiferromagnetic", "vCPU_hours": 2.5, "longest_run": "Our DFT code, revPBE+D3 single point with band energies (40 atoms, 96 k-points, bands at 101 k-points, spin-polarised): 73 s on 16 vCPUs (AMD EPYC)"}, {"method": "rVV10", "program": "VASP 6.6.1", "values": {"formation energy": -1.947}, "magnetic_order": "antiferromagnetic"}, {"method": "vdW-DF-cx", "program": "VASP 6.6.1", "values": {"formation energy": -1.917}, "magnetic_order": "antiferromagnetic"}, {"method": "vdW-DF2", "program": "VASP 6.6.1", "caution": "Some of these results are doubtful; see the notes after them.", "values": {"formation energy": -1.98}, "magnetic_order": "antiferromagnetic"}, {"method": "vdW-DF3-opt2", "program": "VASP 6.6.1", "values": {"formation energy": -1.973}, "magnetic_order": "antiferromagnetic"}], "meta-GGAs": [{"method": "LAK", "program": "VASP 6.6.1", "values": {"formation energy": -2.061}, "magnetic_order": "antiferromagnetic"}, {"method": "MS2", "program": "VASP 6.6.1", "values": {"formation energy": -1.934}, "magnetic_order": "antiferromagnetic"}, {"method": "revTPSS", "program": "VASP 6.6.1", "notes": ["In our tests this functional took one or more elements, which it isn't run on, to energies that seem too low by over 0.1 eV per atom. A compound could do the same."], "values": {"formation energy": -1.848}, "magnetic_order": "antiferromagnetic"}, {"method": "r²SCAN", "program": "our DFT code", "values": {"formation energy": -2.005, "cohesive energy": 4.73}, "magnetic_order": "antiferromagnetic", "vCPU_hours": 3.9, "longest_run": "Our DFT code, r²SCAN relaxation (40 atoms, 96 k-points, spin-polarised, 10 steps): 2.4 min on 16 vCPUs (AMD EPYC)"}, {"method": "r²SCAN", "program": "VASP 6.6.1", "values": {"formation energy": -2.023, "cohesive energy": 4.73}, "magnetic_order": "antiferromagnetic"}, {"method": "r²SCAN+D3", "program": "our DFT code", "values": {"formation energy": -2.052}, "magnetic_order": "antiferromagnetic", "vCPU_hours": 4.5, "longest_run": "Our DFT code, r²SCAN+D3 single point with band energies (40 atoms, 96 k-points, bands at 98 k-points, spin-polarised): 2.9 min on 16 vCPUs (AMD EPYC)"}, {"method": "r²SCAN+D4", "program": "our DFT code", "values": {"formation energy": -2.05}, "magnetic_order": "antiferromagnetic", "vCPU_hours": 3.7, "longest_run": "Our DFT code, r²SCAN+D4 single point with band energies (40 atoms, 96 k-points, bands at 85 k-points, spin-polarised): 2.0 min on 16 vCPUs (AMD EPYC)"}, {"method": "r²SCAN+rVV10", "program": "our DFT code", "values": {"formation energy": -2.082, "cohesive energy": 4.9}, "magnetic_order": "antiferromagnetic", "vCPU_hours": 6.3, "longest_run": "Our DFT code, r²SCAN+rVV10 relaxation (40 atoms, 96 k-points, spin-polarised, 9 steps): 4.0 min on 16 vCPUs (AMD EPYC)"}, {"method": "SCAN", "program": "VASP 6.6.1", "values": {"formation energy": -2.038}, "magnetic_order": "antiferromagnetic"}, {"method": "r²SCAN+rVV10, corrected for spin–orbit coupling", "program": "our DFT code", "structure_from": "r²SCAN+rVV10", "spin_orbit_shift_from": {"formation energy": "r²SCAN+rVV10+SOC in our DFT code"}, "values": {"formation energy": -2.075}, "vCPU_hours": 1.3, "longest_run": "Our DFT code, r²SCAN+rVV10+SOC single point with band energies (40 atoms, 12 k-points, bands at 13 k-points): 4.8 min on 16 vCPUs (AMD EPYC)"}, {"method": "r²SCAN, corrected for spin–orbit coupling", "program": "our DFT code", "structure_from": "r²SCAN", "spin_orbit_shift_from": {"formation energy": "r²SCAN+SOC in our DFT code"}, "values": {"formation energy": -1.999}, "vCPU_hours": 1.6, "longest_run": "Our DFT code, r²SCAN+SOC single point with band energies (40 atoms, 12 k-points, bands at 13 k-points): 6.1 min on 16 vCPUs (AMD EPYC)"}], "functionals with a Hubbard U": [{"method": "r²SCAN+U", "program": "our DFT code", "is_fitted_to_such_measurements": true, "notes": ["The reference energies of O₂, F₂, Cl₂ and each metal with a U, and most values of U, were fitted to measured formation enthalpies, which may have included this crystal's."], "values": {"formation energy": -2.096}, "magnetic_order": "antiferromagnetic", "vCPU_hours": 3.4, "longest_run": "Our DFT code, r²SCAN+U single point with band energies (40 atoms, 96 k-points, bands at 59 k-points, spin-polarised): 4.0 min on 16 vCPUs (Intel Xeon)"}, {"method": "r²SCAN+U, corrected for spin–orbit coupling", "program": "our DFT code", "structure_from": "r²SCAN+U", "spin_orbit_shift_from": {"formation energy": "r²SCAN+U+SOC in our DFT code"}, "is_fitted_to_such_measurements": true, "notes": ["The reference energies of O₂, F₂, Cl₂ and each metal with a U, and most values of U, were fitted to measured formation enthalpies, which may have included this crystal's."], "values": {"formation energy": -2.089}, "vCPU_hours": 3.4, "longest_run": "Our DFT code, r²SCAN+U+SOC single point with band energies (40 atoms, 12 k-points, bands at 14 k-points): 13 min on 16 vCPUs (Intel Xeon)"}], "hybrid functionals": [{"method": "B3LYP", "program": "our DFT code", "caution": "Some of these results are doubtful; see the notes after them.", "values": {"formation energy": -1.893}, "magnetic_order": "antiferromagnetic, undecided", "vCPU_hours": 17, "longest_run": "Our DFT code, B3LYP single point (40 atoms, 12 k-points, spin-polarised): 6.5 min on 32 vCPUs (AMD EPYC)"}, {"method": "HSE06", "program": "our DFT code", "values": {"formation energy": -1.856}, "magnetic_order": "antiferromagnetic", "vCPU_hours": 22, "longest_run": "Our DFT code, HSE06 single point (40 atoms, 12 k-points, spin-polarised): 17 min on 32 vCPUs (Intel Xeon)"}, {"method": "HSE06+D3", "program": "our DFT code", "values": {"formation energy": -1.977}, "magnetic_order": "antiferromagnetic", "vCPU_hours": 18, "longest_run": "Our DFT code, HSE06+D3 single point (40 atoms, 12 k-points, spin-polarised): 7.5 min on 32 vCPUs (AMD EPYC)"}, {"method": "HSEsol", "program": "our DFT code", "values": {"formation energy": -1.95}, "magnetic_order": "antiferromagnetic", "vCPU_hours": 56, "longest_run": "Our DFT code, HSEsol relaxation (40 atoms, 12 k-points, spin-polarised, 7 steps): 27 min on 32 vCPUs (AMD EPYC)"}, {"method": "PBE0", "program": "our DFT code", "values": {"formation energy": -1.877}, "magnetic_order": "antiferromagnetic", "vCPU_hours": 20, "longest_run": "Our DFT code, PBE0 single point (40 atoms, 12 k-points, spin-polarised): 8.7 min on 32 vCPUs (Intel Xeon)"}, {"method": "r²SCAN0", "program": "our DFT code", "values": {"formation energy": -2.058}, "magnetic_order": "antiferromagnetic", "vCPU_hours": 17, "longest_run": "Our DFT code, r²SCAN0 single point (40 atoms, 12 k-points, spin-polarised): 6.3 min on 32 vCPUs (AMD EPYC)"}, {"method": "r²SCANh", "program": "our DFT code", "values": {"formation energy": -2.024}, "magnetic_order": "antiferromagnetic", "vCPU_hours": 26, "longest_run": "Our DFT code, r²SCANh single point (40 atoms, 12 k-points, spin-polarised): 18 min on 32 vCPUs (Intel Xeon)"}, {"method": "HSE06, corrected for spin–orbit coupling", "program": "our DFT code", "structure_from": "HSE06", "spin_orbit_shift_from": {"formation energy": "r²SCAN+SOC in our DFT code"}, "values": {"formation energy": -1.849}, "vCPU_hours": 1.1, "longest_run": "Our DFT code, r²SCAN+SOC single point with band energies (40 atoms, 12 k-points, bands at 13 k-points): 4.2 min on 16 vCPUs (AMD EPYC)"}]}, "without_a_value": [{"methods": ["AM05 in VASP"], "why": "It ran, and gave no value of this that we count. Its report says: Elemental O couldn't be calculated in AM05, so there is no formation energy."}, {"methods": ["r²SCAN in ABINIT"]}, {"methods": ["r²SCAN-L in VASP"], "why": "Our set-up doesn't run it."}, {"methods": ["OFR2 in VASP"], "why": "Our set-up doesn't run it."}], "notes_on_the_results": {"notes_on_several_methods": [{"methods": ["BLYP", "PBE", "revPBE", "RPBE", "BEEF-vdW", "vdW-DF2", "B3LYP"], "note": "Its relaxation moved far from the starting structure, so its bonding may differ from the real crystal's."}, {"methods": ["PBEsol in our DFT code", "r²SCAN in our DFT code", "r²SCAN+D3", "r²SCAN+D4", "r²SCAN+rVV10", "r²SCAN+rVV10, corrected for spin–orbit coupling", "r²SCAN, corrected for spin–orbit coupling", "HSE06", "HSE06+D3", "HSEsol", "PBE0", "r²SCAN0", "r²SCANh", "HSE06, corrected for spin–orbit coupling"], "note": "Its relaxed structure has space group P-1."}]}}